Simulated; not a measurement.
{"formula": "Pb2InNpBr8", "space_group": "P2/m", "property": "Mössbauer parameters", "of": {"nucleus": "237Np"}, "method": {"name": "r²SCAN", "program": "dft", "known_error": "In our tests its isomer shifts missed 6 measured ones by 6 mm/s on average, of a range of 92."}, "notes": ["The parameters are for atoms at rest. They are calculated with harder PAW data than usual. Velocities are for the γ ray of 59.54 keV. They are calculated without the U, on the structure and in the magnetic order that r²SCAN+U gave. The coupling is eQVzz, for the ground level's tabulated quadrupole moment Q of +3886 mb (Stone, IAEA, INDC(NDS)-0833, 2021).", "The isomer shift is against NpAl₂, from the density at the nucleus by a straight line that is fitted to the measured shifts of 6 sites. So few sites, of which only one is in a metal, make the known error itself unsure. The one of Np(VI) was missed by 16 mm/s when it was left out of the fit. We haven't compared this nucleus's calculated couplings with measured ones.", "Spin–orbit coupling is left out, which can move the gradients at and beside Pb, In and Np. In our tests it moved some heavy elements' by next to nothing, and Bi's in Bi₂Se₃ by over half.", "The gradients are those of the magnetic state, whose order, uneven filling of the orbitals or slight distortion can give a site a gradient or an asymmetry that the structure's symmetry forbids.", "The remaining notes are on the crystal's structure and ground state.", "The ground state's moments on neptunium are the spins alone, without the orbital moments that spin–orbit coupling brings. The real moments on neptunium, and their order, may be quite different, or they may vanish.", "With spin–orbit coupling a gap in r²SCAN+U is usually too narrow, so it needn't be nearer the real one than the gap without.", "r²SCAN+U can choose the wrong magnetic order, or give one to a crystal that really has none."], "caution": "The crystal's structure or ground state is in some doubt; see the notes after the results.", "values": {"sites": {"Np": {"isomer_shift_mm_per_s": 30, "quadrupole_coupling_mm_per_s": null}}}, "structure": {"cell": {"a": 6.947, "b": 9.2, "c": 7.166, "beta": 90.71}, "sites": [["Pb", "2i", 0, 0.2454, 0], ["In", "1g", 0.5, 0, 0.5], ["Np", "1h", 0.5, 0.5, 0.5], ["Br", "2m", 0.2353, 0, 0.8656], ["Br", "2n", 0.2575, 0.5, 0.8333], ["Br", "4o", 0.25, 0.2746, 0.3503]], "relaxed_in": "r²SCAN+U (U = 1 eV on Np)", "starting_structure": "a calculated one from the Alexandria database"}, "ground_state": {"method": "r²SCAN+U", "program": "dft", "energy_above_hull_meV_per_atom": 46, "magnetic_order": "ferromagnetic", "kind_of_order_is_decided_in_this_method": false}, "notes_on_the_results": {"notes": ["At Np the calculation gives a quadrupole coupling eQVzz of −17.01 mm/s, from Vzz = −8.69 at 50° to its shortest bond (to Br) and η = 0.92, with Vzz in 10²¹ V/m².", "No quadrupole coupling is given as a value, since the f shell may be partly filled, and this calculation can't be relied on for which of its orbitals are filled.", "No hyperfine field is given, since at Np it usually comes mostly from the 5f electrons' orbital moment, which needs spin–orbit coupling.", "The remaining notes are on the crystal's structure and ground state.", "The magnetic order is undecided, since the lowest states are too close to rank with confidence.", "The gap depends on the order: in r²SCAN+U and on the same k-points, another state, with opposed spins and no net moment, has a gap that is 0.07 eV wider.", "The electrons with a U may settle in several states, and this is the lowest that a search found in this cell."]}, "run_times": {"this_property": ["r²SCAN single point (12 atoms, 24 k-points, spin-polarised): 8.6 min on 4 vCPUs (Intel Xeon).", "r²SCAN single point, 2 runs (12 atoms, spin-polarised): 2.1 min (96 k-points) and 3.0 min (24 k-points) on 16 vCPUs (Intel Xeon).", "r²SCAN single point with electric field gradients (12 atoms, 96 k-points, spin-polarised, 800 eV cutoff): 2.0 min on 16 vCPUs (Intel Xeon).", "Together these used 2.5 vCPU-hours."]}}